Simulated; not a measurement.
{"formula": "Li2Fe(CO3)(PO4)", "space_group": "P-1", "property": "band gap", "method": {"name": "HSE06, without phonons or spin–orbit coupling", "program": "dft", "known_error": "In our tests on 44 magnetic insulators of 3d metals, HSE06 missed the measured gap, mostly an edge of absorption, by 0.7 eV on average, and was usually too wide."}, "notes": ["Whether the gap is direct is judged in the zone of the magnetic cell, which is twice as large as the crystal's primitive cell and folds its bands.", "Excitations within a partly filled d shell can absorb light far below this gap.", "The remaining notes are on the crystal's structure and ground state.", "r²SCAN+U can choose the wrong magnetic order, or give one to a crystal that really has none."], "structure": {"cell": {"a": 4.968, "b": 6.26, "c": 8.419, "alpha": 95.87, "beta": 92.4, "gamma": 94.46}, "sites": [["Li", "2i", 0.1597, 0.0276, 0.2086], ["Li", "2i", 0.2525, 0.5364, 0.2287], ["Fe", "2i", 0.3084, 0.7507, 0.6481], ["C", "2i", 0.2487, 0.7486, 0.9395], ["P", "2i", 0.2074, 0.2416, 0.5795], ["O", "2i", 0.0466, 0.7108, 0.8304], ["O", "2i", 0.0873, 0.6984, 0.4439], ["O", "2i", 0.2093, 0.7531, 0.0858], ["O", "2i", 0.2085, 0.0556, 0.6837], ["O", "2i", 0.3214, 0.174, 0.415], ["O", "2i", 0.3823, 0.4398, 0.6585], ["O", "2i", 0.4811, 0.7827, 0.8808]], "relaxed_in": "r²SCAN+U (U = 2.5 eV on Fe)", "starting_structure": "a calculated one from the Materials Project"}, "values": {"band_gap_eV": 3.67, "gap_type": "direct", "least_direct_gap_eV": 3.67, "sizes_of_the_largest_moments_within_atomic_spheres_μB": {"Fe": 4.04}}, "ground_state": {"method": "r²SCAN+U", "program": "dft", "energy_above_hull_meV_per_atom": 15, "band_gap_eV": 2.55, "magnetic_order": "antiferromagnetic"}, "run_times": {"this_property": ["HSE06 single point with band energies (48 atoms, 20 k-points, bands at 7 k-points, spin-polarised): 2.5 min on 32 vCPUs (Intel Xeon)."]}}